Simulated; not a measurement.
{"formula": "Cs3Au3As2", "space_group": "R-3m", "property": "Mössbauer parameters", "of": {"nucleus": "197Au"}, "method": {"name": "r²SCAN+rVV10", "program": "dft", "known_error": "Those of linear gold(I) were 11 to 38% too small, and those of square-planar gold(III) up to 1.9 mm/s off, most of all where the measured one is near zero."}, "notes": ["Spin–orbit coupling is left out, which can move the gradients at and beside Au. In our tests it moved some heavy elements' by next to nothing, and Bi's in Bi₂Se₃ by over half.", "The line was fitted to shifts from −1.47 to +2.45 mm/s, so one outside that range may be further off.", "The remaining notes are on the crystal's structure and ground state.", "The gap in r²SCAN+rVV10 is typically 20 to 30% too narrow, by our tests.", "With spin–orbit coupling a gap in r²SCAN+rVV10 is usually too narrow, so it needn't be nearer the real one than the gap without."], "values": {"sites": {"Au": {"isomer_shift_mm_per_s": null, "quadrupole_splitting_mm_per_s": -5.48, "Vzz_1e21_V_per_m2": -51.6, "asymmetry": 0.12, "Vzz_axis": "towards a neighbouring As"}}}, "structure": {"cell": {"a": 6.515, "c": 21.094}, "sites": [["Cs", "3a", 0, 0, 0], ["Cs", "6c", 0, 0, 0.413], ["Au", "9d", 0.5, 0, 0.5], ["As", "6c", 0, 0, 0.2443]], "relaxed_in": "r²SCAN+rVV10", "starting_structure": "a calculated one, made by putting other elements into a structure from the Materials Project or the Crystallography Open Database and relaxing it with the learned potential PET-OMat"}, "ground_state": {"method": "r²SCAN+rVV10", "program": "dft", "energy_above_hull_meV_per_atom": 0, "magnetic_order": "none"}, "notes_on_the_results": {"notes": ["The parameters are for atoms at rest. Velocities are for the γ ray of 77.3 keV. The splitting has the sign of eQVzz, for the ground level's tabulated quadrupole moment Q of +547 mb (Stone, IAEA, INDC(NDS)-0833, 2021).", "At Au the isomer shift comes out as +3.57 mm/s.", "By Löwdin's projections in the DFT code, Au's d orbitals hold 9.68 electrons, and dxy + dx²−y² − (dxz + dyz)/2 − dz² is +0.16, with z along the axis of Vzz. These counts move charge from anions to cations, so they compare only between sites with like neighbours, and to about 0.03 electron. A positive imbalance makes Vzz more positive, but uneven p orbitals, which aren't counted, often outweigh it.", "The isomer shift is against a source in Pt, from the density at the nucleus by a straight line that is fitted to the measured shifts of 12 sites. It misses those by nearly a fifth of their range, so the shift isn't given as a value."]}, "run_times": {"this_property": ["r²SCAN+rVV10 single point with electric field gradients (8 atoms, 196 k-points): 23 s on 4 vCPUs (Intel Xeon).", "r²SCAN+rVV10 single point (8 atoms, 196 k-points): 57 s on 4 vCPUs (Intel Xeon).", "Together these used 5.3 vCPU-minutes."]}}